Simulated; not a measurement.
{"subject": "A step of wet etching: the Si–Si bond of SiH₂(OH)–SiF₃, attacked in water by H₂O₂, as an oxidant, with 3 further water molecules", "context": "The cluster is a free molecule that stands for one site of silicon, with no lattice to hold it. The etchant is met in peroxide baths. Clusters and etchants are crossed systematically, so this needn't be a workable etch, and one step's rate isn't a film's etch rate.", "cluster_smiles": "O[SiH2:1][Si:2](F)(F)F", "etchant_smiles": "[OH:3][OH:4]", "numbered_atoms": "1 is the centre, 2 leaves it, and 3 or an atom like it attacks, and parts from 4. Protons on N, O, S and halogens are free to move, so the names are of the starting forms.", "total_charge": 0, "method": {"search": "A learned potential (OrbMol-v2), with a correction for the solvent that we fitted to DFT, searched at random for the complexes, intermediates and saddles, with protons passing directly or by way of the other molecules. It kept only paths on which the named etchant breaks the named bond, though a water may bind the centre too, and which leave the cluster's other bonds whole. So an attack by another of the molecules, on another bond or on a capping group may be faster. Most of that search ran on a quicker network that we taught to copy the potential, which then refined the lowest. All structures are closed shells, so no path by way of radicals, or of the solid's own electrons and holes, was searched.", "structures_and_vibrations": "B3LYP-D4 in PySCF, in a C-PCM continuum of water with SMD's radii (but at least 2 Å for metals), then converged the lowest candidates, followed each saddle downhill to both its ends by relaxations in short steps, and gave the vibrations, by differences of its forces. Its basis is def2-SVP on H to F, and def2-TZVP on heavier atoms without the main groups' f functions, with diffuse functions on N, chalcogens and halogens. Every structure, vibration and energy here is from DFT or beyond. ", "energies": "Final energies are single points by PySCF, in the def2-TZVPD basis with density fitting, in SMD's continuum of water at 25 °C, with SMD18's radii for Br and I and at least 2 Å for each metal. Elements past Kr have def2's scalar-relativistic core potentials, and there is no other relativity, no spin–orbit coupling and no counterpoise correction. The second continuum is C-PCM, with 1.2 times the van der Waals radii (1.32 Å for H, and at least 2.4 Å for metals) and no surface tensions. The values in a vacuum are on the same structures. There most ions with two or more negative charges don't bind their last electrons, which only the basis holds in. CCSD(T) is a composite estimate of its basis limit in a vacuum, with ωB97M-V's solvation energy added: Hartree–Fock in quadruple zeta, MP2's correlation extrapolated from triple and quadruple zeta (both by PySCF), and Psi4's DLPNO-CCSD(T) less its local MP2 in triple zeta, with its normal cut-offs, but for a tight one on pairs and looser ones on triples. The bases are jun-cc-pV(n+d)Z for H, B to F and Al to Cl, cc-pwCVnZ for the d block, and aug-cc-pwCVnZ less its highest diffuse shell for the heavier p block, with core potentials from Cu on. The d block's outer cores and the heavier p block's d shells are correlated, and other cores are frozen. On 14 small reactions of ours, the local approximation was 0.014 eV (0.6% of their mean size) from canonical CCSD(T) on average, and at most 0.04 eV (3%), and bound every complex a little too weakly.", "charges_and_bond_orders": "Charges, Wiberg's bond orders (both in intrinsic atomic orbitals) and frontier levels are ωB97M-V's in SMD. Atoms are numbered by their lines in that point's own structure, and angles are in degrees.", "free_energies": "A free energy adds to each method's energy the zero-point and thermal terms of a rigid rotor and harmonic oscillator, with Grimme's free-rotor entropy for soft modes, at 1 mol/L. Each state is the lowest arrangement that was found for it, with no symmetry number or entropy of conformers, so values are for one bond. Changes of conformer and of hydrogen bonds, the moves of protons away from an intermediate's centre or within the reactants' and products' complexes, and a metal's uptake of water are all taken to be fast.", "barriers_and_rates": "The barrier is the largest rise in free energy along the path, from the separate reactants, their complex, or any intermediate that is reached before that rise's top. B3LYP-D4, with estimated thermal terms, judges which minima off the path are so reached. But where such a minimum seemed deep enough to raise the barrier, and its way in lay within about 30 kJ/mol of that top, ωB97M-V at 25 °C settles it for all methods. Every method's barrier is along the path that is lowest by ωB97M-V, which needn't be its own lowest. Rates are Eyring's, with no tunnelling or recrossing. The continuum is that of pure water at 25 °C at every temperature, which is a rough stand-in for a hot or concentrated bath, and its own entropy is counted in the energy. Bringing molecules together costs a gas's entropy here, so a barrier from the separate reactants probably grows too fast with temperature, by roughly 15 kJ/mol in 100 K, and these rates give no reliable activation energy."}, "known_errors": "These calculations missed their check against measurements, in every method. On 31 measured rates of molecules in water, ωB97M-V's barriers are 13 kJ/mol (17%) off on average, which is over a hundredfold in rate. It orders 49 of 53 clearly different pairs of molecules' rates rightly, but its differences are about as far off as the measured ones are large. Against 19 etch rates of Si, Ge and their compounds, each taken as one site's barrier, it's 27 kJ/mol (30%) off, and orders only 16 of 21 clear pairs rightly, so it doesn't predict selectivities. Its 22 activation energies are 30 kJ/mol (51%) too low on average. No molecule tested an oxidation, fluoride's attack on Si, or any bond of Si or Ge but Si–O, and nothing tested HfO₂, ZrO₂, a low-k film or any III–V compound but AlN. For Si–Si and Si–H bonds, ωB97M-V's barriers are 4 kJ/mol (5%) off on average against five etch rates of silicon, in baths with no oxidant. In our oxidations by peroxides, ωB97M-V is on average 14 kJ/mol (about 12% of the barrier) above CCSD(T) at 100 highest saddles whose O–O is over 1.7 Å, by up to 49, but on average level with it at 292 shorter ones. So a barrier with a long O–O is probably too high, and its choice between two mechanisms with unlike O–O lengths is unreliable. The products' complex is the lowest oxidised form that was found, which may lie further steps beyond the last saddle. In our own tests, three new searches in place of the one, with an earlier and less thorough way of following them up, moved 102 barriers by 4 kJ/mol (6%) on average, 13 of them by over 10, and by at most 26. Converging and vibrating the structures again in a triple-zeta basis on every atom moved 21 smaller cases' barriers by 1.2 kJ/mol (1.4%) on average, and by at most 4. The forces leave out the grid's response. Adding it, on a finer grid, moved 34 structures' free energies by 0.3 kJ/mol on average (0.4% of a typical barrier), and by at most 3.", "separate_reactants": {"about": "The zero of every level is the cluster alone at 1 mol/L, and the etchant together with its waters at 1 mol/L, each in the continuum.", "cluster": {"centre": "Si2", "centre's_charge": 0.85, "centre's_neighbours": [{"atoms": "Si2–Si3", "group": "Si(F)(F)(F), which leaves", "length_ang": 2.35, "bond_order": 0.88, "charge": 1.65}, {"atoms": "Si2–O1", "group": "OH", "length_ang": 1.651, "bond_order": 0.76, "charge": -0.91, "hydrogen_bonds_accepted": 0, "angle_from_the_leaving_atom": 109}, {"atoms": "Si2–H8", "group": "H", "length_ang": 1.481, "bond_order": 0.91, "charge": -0.15, "angle_from_the_leaving_atom": 107}, {"atoms": "Si2–H9", "group": "H", "length_ang": 1.476, "bond_order": 0.93, "charge": -0.13, "angle_from_the_leaving_atom": 108}], "highest_filled_eV": -10.71, "lowest_empty_eV": 0.582}, "etchant_with_its_waters": {"molecules": "H₂O₂ + 3 H₂O", "highest_filled_eV": -10.452}}, "mechanism": "oxidation in several steps", "lowest_path_found": [{"point": "the reactants' complex", "molecules": "Si₂H₃OF₃ + H₂O₂ + 3 H₂O", "free_energy_at_25_C_kJ_per_mol": {"ωB97M-V": 21.5, "PBE0-D3(BJ)": 22.5, "r²SCAN-D4": 17.3, "LC-ωPBE-D3(BJ)": 25.3, "CCSD(T)": 28.8, "ωB97M-V in C-PCM": 22.0}, "energy_without_thermal_terms_by_ωB97M-V_kJ_per_mol": -41.0, "centre": "Si2", "centre's_charge": 0.83, "centre's_neighbours": [{"atoms": "Si2–Si3", "group": "Si(F)(F)(F), which leaves", "length_ang": 2.343, "bond_order": 0.88, "charge": 1.61}, {"atoms": "Si2–O1", "group": "OH", "length_ang": 1.655, "bond_order": 0.75, "charge": -0.9, "hydrogen_bonds_accepted": 1, "angle_from_the_leaving_atom": 109}, {"atoms": "Si2–H13", "group": "H", "length_ang": 1.477, "bond_order": 0.93, "charge": -0.14, "angle_from_the_leaving_atom": 110}, {"atoms": "Si2–H14", "group": "H", "length_ang": 1.485, "bond_order": 0.89, "charge": -0.17, "angle_from_the_leaving_atom": 108}]}, {"point": "saddle 1", "what": "Between the two ends of its descents, Si3–O7 forms and H15 moves from O7 to O11.", "unstable_mode_per_cm": "411i", "that_mode_mostly_changes": ["O11–H15", "O7–H15"], "free_energy_at_25_C_kJ_per_mol": {"ωB97M-V": 25.3, "PBE0-D3(BJ)": 19.4, "r²SCAN-D4": 9.0, "LC-ωPBE-D3(BJ)": 21.7, "CCSD(T)": 36.8, "ωB97M-V in C-PCM": 27.9}, "energy_without_thermal_terms_by_ωB97M-V_kJ_per_mol": -27.3, "centre": "Si2", "centre's_charge": 0.74, "centre's_neighbours": [{"atoms": "Si2–Si3", "group": "Si(F)(F)(F)(O), which leaves", "length_ang": 2.342, "bond_order": 0.88, "charge": 1.63}, {"atoms": "Si2–O1", "group": "OH", "length_ang": 1.674, "bond_order": 0.71, "charge": -0.88, "hydrogen_bonds_accepted": 2, "angle_from_the_leaving_atom": 109}, {"atoms": "Si2–H13", "group": "H", "length_ang": 1.486, "bond_order": 0.92, "charge": -0.15, "angle_from_the_leaving_atom": 111}, {"atoms": "Si2–H14", "group": "H", "length_ang": 1.487, "bond_order": 0.91, "charge": -0.16, "angle_from_the_leaving_atom": 109}], "other_changing_bonds": [{"atoms": "Si3–O7", "length_ang": 1.923, "bond_order": 0.39}, {"atoms": "O7–H15", "length_ang": 1.2, "bond_order": 0.42}, {"atoms": "O11–H15", "length_ang": 1.212, "bond_order": 0.41}]}, {"point": "intermediate 1", "what": "an intermediate with the bond whole", "molecules": "Si₂H₄O₃F₃⁻ + H₃O⁺ + 2 H₂O", "free_energy_at_25_C_kJ_per_mol": {"ωB97M-V": 23.6, "PBE0-D3(BJ)": 20.9, "r²SCAN-D4": 10.7, "LC-ωPBE-D3(BJ)": 23.6, "CCSD(T)": 36.1, "ωB97M-V in C-PCM": 30.3}, "energy_without_thermal_terms_by_ωB97M-V_kJ_per_mol": -40.7, "centre": "Si2", "centre's_charge": 0.73, "centre's_neighbours": [{"atoms": "Si2–Si3", "group": "Si(F)(F)(F)(O), which leaves", "length_ang": 2.344, "bond_order": 0.86, "charge": 1.62}, {"atoms": "Si2–O1", "group": "OH", "length_ang": 1.681, "bond_order": 0.7, "charge": -0.88, "hydrogen_bonds_accepted": 1, "angle_from_the_leaving_atom": 115}, {"atoms": "Si2–H13", "group": "H", "length_ang": 1.489, "bond_order": 0.91, "charge": -0.17, "angle_from_the_leaving_atom": 110}, {"atoms": "Si2–H14", "group": "H", "length_ang": 1.484, "bond_order": 0.93, "charge": -0.15, "angle_from_the_leaving_atom": 110}]}, {"point": "saddle 2", "what": "Between the two ends of its descents, Si2–O7 forms, Si2–Si3 breaks, O7–O8 breaks and H19 moves from O10 to O8.", "unstable_mode_per_cm": "348i", "that_mode_mostly_changes": ["O7–O8", "Si2–O7"], "free_energy_at_25_C_kJ_per_mol": {"ωB97M-V": 50.5, "PBE0-D3(BJ)": 36.3, "r²SCAN-D4": 1.0, "LC-ωPBE-D3(BJ)": 67.0, "CCSD(T)": 54.4, "ωB97M-V in C-PCM": 56.3}, "energy_without_thermal_terms_by_ωB97M-V_kJ_per_mol": -10.3, "centre": "Si2", "centre's_charge": 0.75, "centre's_neighbours": [{"atoms": "Si2–Si3", "group": "Si(F)(F)(F)(O), which leaves", "length_ang": 2.427, "bond_order": 0.67, "charge": 1.74}, {"atoms": "Si2–O1", "group": "OH", "length_ang": 1.688, "bond_order": 0.7, "charge": -0.88, "hydrogen_bonds_accepted": 1, "angle_from_the_leaving_atom": 108}, {"atoms": "Si2–O7", "group": "O(O)(Si)", "length_ang": 2.519, "bond_order": 0.16, "charge": -0.58, "hydrogen_bonds_accepted": 0, "angle_from_the_leaving_atom": 40}, {"atoms": "Si2–H13", "group": "H", "length_ang": 1.489, "bond_order": 0.9, "charge": -0.19, "angle_from_the_leaving_atom": 116}, {"atoms": "Si2–H14", "group": "H", "length_ang": 1.496, "bond_order": 0.89, "charge": -0.19, "angle_from_the_leaving_atom": 110}], "other_changing_bonds": [{"atoms": "O7–O8", "length_ang": 1.605, "bond_order": 0.79}, {"atoms": "O8–H19", "length_ang": 1.562, "bond_order": 0.17}, {"atoms": "O10–H19", "length_ang": 1.023, "bond_order": 0.66}]}, {"point": "the products' complex", "molecules": "Si₂H₄O₃F₃⁻ + H₃O⁺ + 2 H₂O", "free_energy_at_25_C_kJ_per_mol": {"ωB97M-V": -558.6, "PBE0-D3(BJ)": -538.4, "r²SCAN-D4": -562.0, "LC-ωPBE-D3(BJ)": -550.0, "CCSD(T)": -557.1, "ωB97M-V in C-PCM": -554.3}, "energy_without_thermal_terms_by_ωB97M-V_kJ_per_mol": -629.3, "centre": "Si2", "centre's_charge": 1.42, "centre's_neighbours": [{"atoms": "Si2–Si3", "group": "Si(F)(F)(F)(O)(O), which leaves", "length_ang": 3.072, "bond_order": 0, "charge": 2.0}, {"atoms": "Si2–O1", "group": "OH", "length_ang": 1.67, "bond_order": 0.69, "charge": -0.87, "hydrogen_bonds_accepted": 1}, {"atoms": "Si2–O8", "group": "O(Si)", "length_ang": 1.628, "bond_order": 0.76, "charge": -1.02, "hydrogen_bonds_accepted": 0}, {"atoms": "Si2–H13", "group": "H", "length_ang": 1.477, "bond_order": 0.87, "charge": -0.2}, {"atoms": "Si2–H14", "group": "H", "length_ang": 1.478, "bond_order": 0.87, "charge": -0.21}], "imaginary_modes_counted_as_real_per_cm": ["76i"]}], "barrier": {"at_25_C_kJ_per_mol": {"ωB97M-V": 50.5, "PBE0-D3(BJ)": 36.3, "r²SCAN-D4": 17.3, "LC-ωPBE-D3(BJ)": 67.0, "CCSD(T)": 54.4, "ωB97M-V in C-PCM": 56.3}, "range_over_the_methods_kJ_per_mol": 49.7, "that_range_as_percent_of_ωB97M-V's_barrier": 98, "by_ωB97M-V_it_runs": "from the separate reactants to saddle 2", "its_parts_by_ωB97M-V_kJ_per_mol": {"energy_in_a_vacuum": -38.6, "the_continuum": 28.3, "zero_point_energy": 2.9, "thermal_enthalpy": -3.7, "minus_T_times_entropy": 61.6}, "the_same_rise_by_the_structures'_B3LYP-D4_kJ_per_mol": 30.8}, "rates": [{"celsius": 25, "barrier_by_ωB97M-V_kJ_per_mol": 50.5, "log10_of_the_rate_per_second_with_1_mol_per_L_of_etchant": {"ωB97M-V": 3.9, "PBE0-D3(BJ)": 6.4, "r²SCAN-D4": 9.8, "LC-ωPBE-D3(BJ)": 1.1, "CCSD(T)": 3.3, "ωB97M-V in C-PCM": 2.9}, "log10_of_the_dilute_rate_constant_from_the_separate_reactants_by_ωB97M-V_L_per_mol_s": 3.9}, {"celsius": 80, "barrier_by_ωB97M-V_kJ_per_mol": 62.1, "log10_of_the_rate_per_second_with_1_mol_per_L_of_etchant": {"ωB97M-V": 3.7, "PBE0-D3(BJ)": 5.8, "r²SCAN-D4": 8.8, "LC-ωPBE-D3(BJ)": 1.2, "CCSD(T)": 3.1, "ωB97M-V in C-PCM": 2.8}}], "other_minima": [{"point": "intermediate 2", "what": "an intermediate with the bond whole", "molecules": "Si₂H₄O₂F₃⁻ + H₂O₂ + H₃O⁺ + H₂O", "free_energy_at_25_C_kJ_per_mol": {"ωB97M-V": 19.7, "PBE0-D3(BJ)": 16.7, "r²SCAN-D4": 10.3, "LC-ωPBE-D3(BJ)": 17.4, "CCSD(T)": 34.2, "ωB97M-V in C-PCM": 28.9}, "energy_without_thermal_terms_by_ωB97M-V_kJ_per_mol": -48.5, "centre": "Si2", "centre's_charge": 0.73, "centre's_neighbours": [{"atoms": "Si2–Si3", "group": "Si(F)(F)(F)(O), which leaves", "length_ang": 2.342, "bond_order": 0.87, "charge": 1.64}, {"atoms": "Si2–O1", "group": "OH", "length_ang": 1.686, "bond_order": 0.7, "charge": -0.88, "hydrogen_bonds_accepted": 1, "angle_from_the_leaving_atom": 109}, {"atoms": "Si2–H13", "group": "H", "length_ang": 1.49, "bond_order": 0.92, "charge": -0.16, "angle_from_the_leaving_atom": 112}, {"atoms": "Si2–H14", "group": "H", "length_ang": 1.489, "bond_order": 0.9, "charge": -0.18, "angle_from_the_leaving_atom": 111}]}], "net_reaction": {"about": "That bond's reaction with the neutral reagent, between separate molecules in the continuum with no explicit water, each at 1 mol/L but for water, which is pure. The path's own products may differ from these, as by taking up water. Against eight measured equilibria, ωB97M-V's net reactions are 28 kJ/mol (109%) too favourable for the four in which HF replaces a borate's OH, and 6 (47%) off on average for the rest.", "smiles": "OO + O[SiH2][Si](F)(F)F >> O + O[SiH2]O[Si](F)(F)F", "free_energy_at_25_C_kJ_per_mol": {"ωB97M-V": -571.3, "PBE0-D3(BJ)": -547.7, "r²SCAN-D4": -565.0, "LC-ωPBE-D3(BJ)": -559.6, "CCSD(T)": -585.9, "ωB97M-V in C-PCM": -574.1}, "energy_without_thermal_terms_by_ωB97M-V_kJ_per_mol": -588.7}, "other_saddles_or_held_points": {"about": "These are the structures' own B3LYP-D4 energies, with no thermal terms, above the reactants' complex. None is on the paths above.", "list": [{"between": ["intermediate 2", "an intermediate with the bond whole"], "is_a_saddle": true, "energy_kJ_per_mol": 5.1, "changing_bonds_ang": ["O–H 1.20", "O–H 1.22"]}, {"between": ["the reactants' complex", "an intermediate with the bond whole"], "is_a_saddle": true, "energy_kJ_per_mol": 12.6, "changing_bonds_ang": ["Si–O 2.30"]}]}, "starts_in_the_search": 9023, "series": ["SiH₂(OH) bound to a substituted Si, in which what changes is the group that leaves", "SiH₂(OH)–SiF₃ with each etchant"], "structures_ang": {"the separate cluster": ["O 0.726 1.926 -0.126", "Si 1.017 0.336 0.210", "Si -0.917 -0.915 -0.255", "F -1.420 -0.778 -1.772", "F -0.752 -2.492 -0.010", "F -2.179 -0.480 0.635", "H 0.068 2.417 0.393", "H 1.367 0.093 1.629", "H 2.088 -0.108 -0.704"], "the reactants' complex": ["O 0.073 -1.640 0.594", "Si -0.491 -1.026 2.023", "Si -0.324 1.310 1.969", "F 0.847 1.688 3.041", "F -1.514 2.224 2.551", "F 0.292 2.002 0.652", "O -1.044 -1.575 -1.870", "O -1.234 -0.159 -2.048", "O 1.308 0.715 -2.401", "O -2.095 0.945 0.291", "O 2.344 -0.597 -0.193", "H 0.982 -1.322 0.296", "H -1.900 -1.440 2.182", "H 0.316 -1.524 3.166", "H -0.710 -1.636 -0.934", "H -0.315 0.178 -2.232", "H 1.379 1.681 -2.338", "H 1.693 0.488 -3.263", "H -1.819 0.527 -0.562", "H -2.912 0.495 0.555", "H 3.044 -1.212 -0.460", "H 2.079 -0.122 -1.016"], "saddle 1": ["O -0.791 -0.098 0.745", "Si -1.099 -1.166 -0.508", "Si -0.025 -0.419 -2.451", "F -0.601 -1.749 -3.310", "F 1.528 -0.767 -2.820", "F -0.725 0.647 -3.464", "O 0.794 1.084 -1.574", "O -0.126 1.959 -0.902", "O 1.684 -0.064 1.954", "O -2.499 0.144 2.750", "O 2.761 0.924 -0.188", "H -1.457 -0.018 1.490", "H -2.565 -1.269 -0.724", "H -0.585 -2.518 -0.162", "H 1.782 1.016 -0.896", "H -0.398 1.418 -0.117", "H 0.769 -0.140 1.591", "H 1.961 -0.973 2.149", "H -3.411 0.300 2.458", "H -2.548 -0.664 3.286", "H 3.117 1.810 -0.003", "H 2.431 0.542 0.694"], "intermediate 1": ["O -1.164 0.312 -2.039", "Si -0.334 1.658 -1.468", "Si -0.151 1.779 0.866", "F 0.792 3.184 0.683", "F -1.270 2.589 1.749", "F 1.043 1.092 1.778", "O -1.032 0.199 1.192", "O -2.315 0.215 0.530", "O 2.485 -1.338 1.424", "O 0.086 -2.117 -1.919", "O 0.125 -2.023 0.632", "H -1.932 0.075 -1.488", "H -0.979 2.896 -1.983", "H 1.011 1.558 -2.088", "H -0.384 -1.159 0.852", "H -2.915 0.536 1.227", "H 2.799 -1.762 2.239", "H 2.259 -0.425 1.679", "H -0.324 -1.236 -2.106", "H 0.972 -2.081 -2.312", "H 1.081 -1.851 0.948", "H 0.147 -2.102 -0.398"], "saddle 2": ["O -0.064 -2.673 -0.110", "Si -1.226 -2.126 -1.206", "Si -1.467 0.271 -0.909", "F -2.767 0.419 -1.898", "F -1.292 1.923 -0.753", "F -1.971 0.115 0.647", "O 0.109 -0.002 -1.434", "O 1.182 1.185 -1.558", "O 1.167 -1.137 1.778", "O 1.758 1.196 0.952", "O -0.149 2.780 1.663", "H -0.056 -3.617 0.113", "H -0.864 -2.588 -2.574", "H -2.512 -2.807 -0.861", "H 1.950 -1.627 2.074", "H 1.838 0.709 -2.099", "H 0.743 -1.705 1.086", "H -0.696 2.691 0.858", "H 1.633 1.199 -0.063", "H 1.528 0.243 1.285", "H 0.109 3.715 1.697", "H 1.046 1.838 1.311"], "the products' complex": ["O 1.781 -0.146 1.579", "Si 1.563 -1.668 0.927", "Si 0.602 -0.663 -1.813", "F -1.064 -1.028 -2.044", "F 2.243 -0.270 -1.665", "F 0.929 -1.495 -3.181", "O 0.249 0.985 -1.837", "O 0.587 -1.470 -0.362", "O 0.553 1.959 0.596", "O -1.792 1.667 1.396", "O -2.759 -0.449 0.051", "H 2.432 -0.009 2.287", "H 0.856 -2.527 1.898", "H 2.877 -2.240 0.568", "H -0.680 1.189 -2.024", "H -2.357 2.425 1.180", "H 1.073 1.218 1.039", "H -0.447 1.873 0.948", "H -2.167 -0.718 -0.683", "H -2.170 0.890 0.896", "H 0.509 1.707 -0.381", "H -2.817 -1.228 0.626"], "intermediate 2": ["O -1.938 0.102 1.597", "Si -2.277 1.252 0.413", "Si -0.864 0.913 -1.423", "F -1.425 0.373 -2.871", "F -1.143 2.534 -1.919", "F -0.573 -0.741 -0.961", "O 2.185 -2.569 -0.747", "O 1.211 -2.545 -1.803", "O 2.171 -0.157 0.376", "O 0.644 -0.337 2.381", "O 0.806 1.166 -1.344", "H -2.519 0.065 2.374", "H -3.715 1.145 0.036", "H -2.086 2.606 1.002", "H 1.861 -3.270 -0.150", "H 0.561 -1.863 -1.496", "H -0.298 -0.174 2.117", "H 2.234 -1.083 -0.006", "H 1.552 -0.218 1.216", "H 0.844 0.326 3.061", "H 1.670 0.404 -0.320", "H 1.099 2.071 -1.535"]}, "run_times": ["search by a learned potential (OrbMol-v2) plus a model of solvation, 2 runs (13 to 22 atoms): 121 to 915 s each on 16 vCPUs (AMD EPYC).", "convergence of saddles, with the descents to their ends, by B3LYP-D4 in C-PCM water, in PySCF, 4 runs (22 atoms): 362 to 553 s each on 8 vCPUs (AMD EPYC, Intel Xeon).", "relaxation of the lowest candidates by B3LYP-D4 in C-PCM water, in PySCF, 6 runs (22 atoms): 215 to 441 s each on 8 vCPUs (AMD EPYC, Intel Xeon).", "vibrations by B3LYP-D4 in C-PCM water, in PySCF, 6 runs (22 atoms): 423 to 731 s each on 16 vCPUs (AMD EPYC, Intel Xeon).", "search by a learned potential (OrbMol-v2) plus a model of solvation, 4 runs (3 to 10 atoms): 10 to 271 s each on 4 vCPUs (AMD EPYC).", "relaxation of the lowest candidates by B3LYP-D4 in C-PCM water, in PySCF, 5 runs (3 to 13 atoms): 17 to 430 s each on 4 vCPUs (AMD EPYC).", "vibrations by B3LYP-D4 in C-PCM water, in PySCF, 5 runs (3 to 13 atoms): 7 to 237 s each on 4 vCPUs (AMD EPYC, Intel Xeon).", "def2-TZVPD single points in PySCF, in four functionals in SMD water, and in ωB97M-V also in C-PCM and a vacuum, 11 runs (3 to 22 atoms): 18 to 894 s each on 4 vCPUs (AMD EPYC, Intel Xeon)."]}